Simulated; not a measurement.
{"formula": "LuNiSi3", "space_group": "Cmmm", "property": "optical response and colour of a metal", "method": {"name": "r²SCAN", "program": "dft", "known_error": "In our tests on 21 metals, its reflectance near 633 nm missed the measured one by 4 percentage points in the median, but by 19 to 28 in copper, TiN and AuAl₂, and in an earlier test by 38 in VN."}, "notes": ["The spectrum is that of independent particles, without local fields or spin–orbit coupling. The free electrons' damping isn't calculated, but taken as 0.1 eV. The transitions between bands are smeared by 0.1 eV, and their lifetimes, which would smooth peaks and dips, are left out.", "A reflectance is a flat surface's at normal incidence, and the colour is that of its mirror reflection in daylight. They and ε are means over polarisations. The film is free-standing and has that mean ε, and the sunlight is AM1.5G. The sphere is far smaller than the wavelength, and a value for a range is a mean over photon energy.", "The lowest plasmon is taken as the first energy at which ε₁ rises through zero with an ε₂ under 2, or under 5 if that zero is sharp. The strongest peak of energy loss can lie far higher. Over 8 eV ε₁ often grazes zero, so the plasmon can be many eV wide, and another zero could have counted. Its energy hasn't been tested against measurement."], "values": {"unscreened_plasma_energy_of_free_electrons_eV": 4.4, "least_unscreened_plasma_energy_over_polarisations_eV": 2.69, "polarisation_of_plasmon_and_onset": "along a", "lowest_plasmon_eV": 17.96, "interband_onset_eV": null, "reflectance_percent": {"450 nm": 51, "550 nm": 51, "633 nm": 50, "650 nm": 50}, "permittivity_at_633_nm": {"ε1": 8.2, "ε2": 20}, "interband_ε2": {"0.5 eV": 34, "0.75 eV": 24, "1 eV": 16, "1.25 eV": 19, "1.5 eV": 18, "2 eV": 20, "3 eV": 17, "5 eV": 12}, "colour_CIELAB": {"L*": 76, "a*": 0, "b*": 0, "C*": 0}, "sunlight_absorbed_by_an_opaque_piece_percent": 47, "daylight_through_a_10_nm_film_percent": 22, "width_of_hyperbolic_range_eV": 0.0, "absorption_of_a_small_sphere_in_water_um2_per_um3": {"400 to 700 nm": 12, "700 to 1350 nm": 5.5}, "mean_interband_ε2_from_800_to_2500_nm": 21}, "structure": {"cell": {"a": 3.878, "b": 20.747, "c": 3.883}, "sites": [["Lu", "4i", 0, 0.1692, 0], ["Ni", "4j", 0, 0.3888, 0.5], ["Si", "4i", 0, 0.4434, 0], ["Si", "4j", 0, 0.0567, 0.5], ["Si", "4j", 0, 0.2821, 0.5]], "relaxed_in": "r²SCAN", "starting_structure": "a calculated one, made by putting other elements into a structure from the Materials Project or the Crystallography Open Database and relaxing it with the learned potential PET-OMat"}, "ground_state": {"method": "r²SCAN", "program": "dft", "energy_above_hull_meV_per_atom": 0, "magnetic_order": "none"}, "notes_on_the_results": {"notes": ["The free electrons' plasma energy is 4.40 eV (5.2 along a, 2.7 along b and 4.9 along c). The plasmon is given for light polarised along a, where the crystal conducts best. That polarisation's ε₁ first rises through zero at 1.23 eV, but with an ε₂ of 21 that is too damped to count as a plasmon. The lowest zero that is sharp, or has little loss, is the plasmon at 17.96 eV.", "For light polarised along a, the ε₂ of the transitions between bands is already over 1 at 0.3 eV, the lowest energy that is looked at, so no onset is given. A clear window, in which it stays under 1 just above the plasmon, is looked for only where the plasmon lies under 5 eV.", "At 633 nm, depending on the polarisation, it reflects 53% along a, 46% along b and 52% along c, a contrast of 6 points by the unrounded values.", "The absorption of a small sphere of it in water has no strong, clear peak between 0.5 and 5 eV, but rises to 43 μm² per μm³ by 5 eV. The sphere's plasmon needs ε₁ near −3.5 and a small ε₂.", "From 2.24 eV to 4.76 eV, ε₁ is negative for one polarisation and positive for another, and that is the widest of several such stretches. But to count as hyperbolic it has to be larger in size than ε₂ in both, and no such range is 0.05 eV wide. Within that stretch it comes nearest at 3.00 eV, where ε is 1.3 + 18i along a, 5.9 + 20i along b and −2.2 + 14i along c."]}, "run_times": {"this_property": ["r²SCAN single point with independent-particle optics (10 atoms, 495 k-points, 124 bands, k·p interpolation between the k-points): 83 s on 4 vCPUs (Intel Xeon)."]}}